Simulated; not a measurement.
{"formula": "Rb2GdYO4", "space_group": "P-3m1", "property": "relaxed structure and formation energy", "method": {"name": "r²SCAN", "program": "dft", "known_error": "On oxides and halides in our tests, it missed measured formation enthalpies by 0.07 eV per atom and volumes by 1% on average. Its competing phases and elements may have used any of our builds. Put on one zero, their energies agreed within 0.13 meV per atom in nine of ten, but about one magnetic run in fifty ended in another state."}, "notes": ["A learned potential took the relaxation's first steps, and DFT finished it. No distortion of lower symmetry was looked for, except any that an order of spins or orbitals brings, so the crystal may be unstable against one.", "The hull is built from a list of measured and predicted phases of these elements, in the same method. Most of those were relaxed by a learned potential and then loosely by DFT, which in a few left the potential's cell as it was.", "In our tests the cohesive energies of 22 transition metals missed by 0.4 eV per atom on average, and a compound carries its elements' errors in proportion.", "A label such as O1 counts that element's sites, in the structure's order.", "Our list of phases has no other structure of this formula, so none was compared.", "Its gap is called direct or indirect in the zone of the magnetic cell, which is twice as large as the crystal's primitive cell and folds its bands.", "The gap in r²SCAN is typically 20 to 30% too narrow, by our tests.", "r²SCAN can choose the wrong magnetic order, or give one to a crystal that really has none."], "values": {"formation_energy_eV_per_atom": -2.908, "energy_above_hull_meV_per_atom": 1, "cohesive_energy_eV_per_atom": 5.53, "band_gap_eV": 4.07, "gap_is_direct": true, "least_direct_gap_eV": 4.07, "density_g_per_cm3": 5.75, "volume_Å3_per_atom": 17.36, "magnetic_order": "antiferromagnetic", "kind_of_order_is_decided_in_this_method": true, "net_moment_μB_per_formula_unit": 0.0, "dimensions_of_bonding": 3, "is_polar": false, "nearest_neighbours_Å": {"Y–O": 2.32, "Gd–O": 2.34, "Rb–O": 2.92}, "neighbours": {"Rb": "6 O at 2.92 Å [RbO₆ trigonal prism]", "Gd": "6 O at 2.34 Å [GdO₆ octahedron, angles 83 to 97°]", "Y": "6 O at 2.32 Å [YO₆ octahedron, angles 82 to 98°]", "O1": "3 Y at 2.32 Å and 3 Rb at 2.92 Å", "O2": "3 Gd at 2.34 Å and 3 Rb at 2.92 Å"}, "shortest_distances_of_other_pairs_Å": {"Rb–Rb": 3.51, "Gd–Gd": 3.51, "Y–Y": 3.51, "Rb–Y": 3.82, "Rb–Gd": 3.85}, "lowest_mixture_of_other_formulas": [{"formula": "RbGdO2", "space_group": "R-3m", "share_of_atoms": 0.5, "formation_energy_eV_per_atom": -2.863, "structure_is_from": "the Materials Project"}, {"formula": "RbYO2", "space_group": "P6_3/mmc", "share_of_atoms": 0.5, "formation_energy_eV_per_atom": -2.957, "structure_is_by_analogy": true}], "energy_above_that_mixture_meV_per_atom": 1}, "structure": {"cell": {"a": 3.509, "c": 13.025}, "sites": [["Rb", "2d", "1/3", "2/3", 0.2513], ["Gd", "1a", 0, 0, 0], ["Y", "1b", 0, 0, 0.5], ["O", "2d", "1/3", "2/3", 0.5871], ["O", "2d", "1/3", "2/3", 0.9098]], "relaxed_in": "r²SCAN", "before_relaxation": {"source": "a calculated one from the Open Quantum Materials Database", "space_group": "P-3m1", "cell": {"a": 3.497, "c": 12.927}, "sites": [["Rb", "2d", "1/3", "2/3", 0.2505], ["Gd", "1a", 0, 0, 0], ["Y", "1b", 0, 0, 0.5], ["O", "2d", "1/3", "2/3", 0.589], ["O", "2d", "1/3", "2/3", 0.9094]]}}, "notes_on_the_results": {"notes": ["Through its 6 O, Gd shares edges with 6 Gd. Through its 6 O, Y shares edges with 6 Y. That count leaves out Rb.", "The formation energy is relative to bcc Rb, ferromagnetic hcp Gd, hcp Y (ferromagnetic in r²SCAN, unlike the real metal; the moments lower that metal by about 40 meV per Y atom) and O₂ molecules.", "The relaxed crystal is itself among the listed phases, one from OQMD."]}, "run_times": {"relaxation_and_ground_state": ["The learned potential PET-OMat, first guess at the structure, which DFT may not use (8 atoms): 8 s on 4 vCPUs (Intel Xeon).", "r²SCAN single point, 8 runs (spin-polarised): from 7 s (8 atoms, 96 k-points, light settings) to 21 s (8 atoms, 576 k-points) on 4 vCPUs (AMD EPYC), summing to 99 s.", "r²SCAN single point, 3 runs (spin-polarised): from 11 s (32 atoms, 24 k-points, light settings) to 15 s (16 atoms, 288 k-points) on 16 vCPUs (AMD EPYC), summing to 40 s.", "r²SCAN relaxation (8 atoms, 98 k-points, spin-polarised, 6 steps): 20 s on 4 vCPUs (AMD EPYC).", "r²SCAN single point with band energies, 2 runs (16 atoms, 288 k-points, spin-polarised): 23 s (bands at 28 k-points) and 34 s (bands at 72 k-points) on 16 vCPUs.", "Together these used 34 vCPU-minutes."]}}